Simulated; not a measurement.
{"formula": "CaF2", "space_group": "Fm-3m", "property": "point defect", "of": {"defect": "O on F's site"}, "method": {"name": "HSE06 supercell at one k-point, with the atoms relaxed from where r²SCAN left them after a search in PBEsol, and corrected for its size, with r²SCAN's changes of energy in a larger supercell of 117 atoms", "program": "VASP 6.6.1, with our DFT code for the band gap and the permittivities, and pydefect 0.10.1 for the correction", "known_error": "Only two deep acceptors' levels were checked, which were 0.06 and 0.13 eV deeper than measured; those tests had no larger supercell and no relaxation in the hybrid."}, "notes": ["Only the nearest neighbours are listed, so longer bonds may be left out.", "The remaining notes are on the crystal's structure and ground state.", "The gap of a halide in r²SCAN is typically 25 to 35% too narrow, by our tests."], "caution": "Some of these results are doubtful; see the notes after them.", "structure": {"cell": {"a": 5.44}, "sites": [["Ca", "4a", 0, 0, 0], ["F", "8c", 0.25, 0.25, 0.25]], "relaxed_in": "r²SCAN", "starting_structure": "a measured one from the Crystallography Open Database"}, "values": {"host_band_gap_eV": 9.45, "stable_charges": [2, 1, 0, -1], "transition_levels": [{"charges": "+2/+1", "above_valence_band_eV": 0.32, "below_conduction_band_eV": 9.13}, {"charges": "+1/0", "above_valence_band_eV": 2.11, "below_conduction_band_eV": 7.34}, {"charges": "0/-1", "above_valence_band_eV": 4.23, "below_conduction_band_eV": 5.22}], "capture_of_a_carrier": {"charge_before": 0, "captures": "electron", "zero_phonon_line_eV": 5.22, "relaxation_energy_eV": 2.0, "mean_phonon_energy_meV": 42, "huang_rhys_factor": 47.5, "classical_barrier_to_nonradiative_capture_eV": 1.3, "emission_peak_if_radiative_eV": 3.22, "emission_width_at_300_K_eV": 0.83}}, "ground_state": {"method": "r²SCAN", "program": "our DFT code", "energy_above_hull_meV_per_atom": 0, "magnetic_order": "none"}, "notes_on_the_results": {"notes": ["Charges from +3 to −1 were calculated, in a supercell of 60 atoms whose images lie 10.2 Å apart. There, at one mean-value k-point, away from Γ, VASP relaxed 14 defect structures with PBEsol, and then, with r²SCAN, the best at each charge that the defect held. A relaxation stops, often at its first step in the second functional, once it is predicted to gain under 4 meV more in the first or 8 meV in the second, and that gain is counted. One that runs out of steps may have up to 50 meV left. The size correction (after Kumagai and Oba) uses a static permittivity of 7.2.", "VASP then relaxed the perfect cell and five of the defect's structures in HSE06, on the same lattice. The perfect cell's atoms hardly moved. The valence-band top is the perfect cell's highest level, moved by r²SCAN's step from its k-point to the true top, and the gap of 9.4 eV is HSE06's by our DFT code.", "With r²SCAN, VASP also relaxed the states that are stable or nearly so in a larger supercell, of 117 atoms whose images lie 12.8 Å apart, and corrected them likewise. That changed their energies by +0.10 eV at +3, +0.11 eV at +2, +0.03 eV at +1, 0.00 eV at 0 and −0.02 eV at −1. HSE06 wasn't run in that cell, and its energies at those charges are given the same changes.", "As the Fermi level rises through the gap, the defect's charge goes from +2 to +1, then 0, then −1. (+2/+1) lies 0.32 eV above the valence-band top and 9.13 eV below the conduction-band bottom. (+1/0) lies 2.11 eV above the valence-band top and 7.34 eV below the conduction-band bottom. (0/−1) lies 4.23 eV above the valence-band top and 5.22 eV below the conduction-band bottom.", "Counting from the valence-band top, the study from r²SCAN's energies, in the same gap, has (+2/+1) at 0.69 eV; (+1/0) at 1.88 eV; (0/−1) at 4.16 eV.", "At a charge of −1, it has 4 Ca at 2.22 Å and 6 F at 2.81 to 2.83 Å, where F had 4 Ca at 2.36 Å and 6 F at 2.72 Å. At a charge of 0, with one unpaired electron and 92% of the atoms' spin on one O, it has 4 Ca at 2.39 Å and 6 F at 2.61 to 2.77 Å, where F had 4 Ca at 2.36 Å and 6 F at 2.72 Å. At a charge of +1, it has 6 F at 1.49 to 2.78 Å and 2 Ca at 2.43 Å, where F had 4 Ca at 2.36 Å and 6 F at 2.72 Å, and lies 0.3 Å off the site, and one F atom has moved 0.9 Å towards the defect's site. At a charge of +2, with one unpaired electron and 82% of the atoms' spin on one O, it has 6 F at 1.67 to 2.76 Å, where F had 4 Ca at 2.36 Å and 6 F at 2.72 Å, and 2 F atoms have moved 0.9 to 1.1 Å towards the defect's site.", "At a charge of +3 it can rearrange, but the best such structure that was found misses being stable by 0.42 eV where it comes nearest: it has 6 F at 1.73 to 2.78 Å, where F had 4 Ca at 2.36 Å and 6 F at 2.72 Å, and 4 F atoms have moved 1.0 Å towards the defect's site.", "The defect's own relaxation in HSE06 gained 0.04 eV at +3, 0.03 eV at +2, 0.02 eV at +1, 0.00 eV at 0 and 0.02 eV at −1.", "At a charge of 0 the defect can capture an electron from the conduction-band bottom, which frees 5.22 eV. The atoms then move, by 2.9 amu^½ Å in mass-weighted distance, and give 2.00 eV to phonons, so the emission peaks at 3.22 eV. Of that relaxation, 0.68 eV is the correction for the cell's size, mostly for the ions' polarisation beyond it. The motion and its forces are only those within the cell. By the forces that set off that motion, the phonons' mean energy is 42 meV, and so the Huang–Rhys factor is 48. That makes the band 0.68 eV wide at half its height in the cold, and 0.83 eV at 300 K. The two states' parabolas cross 1.3 eV up, which is the classical barrier to capture without light. Any error in HSE06's gap passes into these energies. Stiff modes rule the phonons' mean energy, so the Huang–Rhys factor is a lower bound. In our one test, HSE06 put the emission of C in GaN 0.6 eV too low.", "In the study in r²SCAN, the last hole at a charge of +2 and +1 is bound hardly more deeply, if at all, than one that traps itself in the perfect crystal, which gains 1.76 eV with its self-interaction avoided. So it may belong or pass to the host, and those charges may not be stable. HSE06 often makes so wide a gap too narrow, by a few tenths of an eV or, in the widest, by over 2 eV, so levels may lie further from one edge or both than is given, and one just inside the true gap may be missed.", "The remaining notes are on the crystal's structure and ground state.", "Only estimates put some other structures of this formula higher, so one may still be lower. They rest partly on a stored DFT result in our DFT code's r²SCAN+rVV10, shifted by a fit to the scale of our DFT code's r²SCAN, and partly on a structure that a learned potential relaxed, and DFT didn't."]}, "run_times": {"this_property": ["Our DFT code, r²SCAN single point (3 atoms, 6×6×6 k-mesh): 3 s on 4 vCPUs (AMD EPYC).", "Our DFT code, HSE06 single point with band energies (3 atoms, 5×5×5 k-mesh, bands at 3 k-points): 5 s on 16 vCPUs (AMD EPYC).", "Our DFT code, r²SCAN single point with band energies (3 atoms, 432 k-points, bands at 4 k-points): 3 s on 4 vCPUs (AMD EPYC).", "Our DFT code, r²SCAN DFPT Γ-point phonons, permittivity and Born charges with their ground state (3 atoms, 6×6×6 k-mesh, 6×6×6 k-mesh for the density and further k-points of its own for the field's response): 6 s on 4 vCPUs (AMD EPYC).", "pydefect, finite-size charge corrections, 25 runs: 2 to 3 s each on 4 vCPUs, summing to 62 s.", "Its runs, timed or not, include those on the perfect crystal, and the semilocal search for the defect's structures."]}}